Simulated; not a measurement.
{"formula": "CaZrSb", "space_group": "I4/mmm", "property": "Bader charges", "method": {"name": "r²SCAN+rVV10, with Bader's analysis of the density", "program": "our DFT code", "known_error": "In our tests on over 100 crystals, our DFT code's and VASP's mean charges of an element differed by 0.01 e in the median, and by about 0.3 e at most, in perchlorates, where our DFT code's match a calculation with all the electrons."}, "notes": ["A Bader charge is not an oxidation state: in a salt it's usually smaller, and in an alloy it also counts how the atoms share the space.", "Our own script averages the atoms' charges, and gives any maximum of the density on a bond between two like atoms of a non-metal or metalloid to those atoms.", "Electrons between the atoms, as in an electride, count as an atom's unless the density has a maximum there.", "The values leave out spin–orbit coupling."], "caution": "The crystal's structure or ground state is in some doubt; see the notes after the results.", "values": {"mean_charges_e": {"Ca": 1.35, "Zr": 0.59, "Sb": -1.94}, "mean_basin_volumes_Å3": {"Ca": 15.1, "Zr": 21.6, "Sb": 43.0}}, "structure": {"cell": {"a": 4.368, "c": 16.696}, "sites": [["Ca", "4e", 0, 0, 0.1736], ["Zr", "4c", 0, 0.5, 0], ["Sb", "4e", 0, 0, 0.3707]], "relaxed_in": "r²SCAN+rVV10", "starting_structure": "a calculated one from the Alexandria database"}, "ground_state": {"method": "r²SCAN+rVV10", "program": "our DFT code", "energy_above_hull_meV_per_atom": 72, "magnetic_order": "none"}, "repeats": [{"of": "Bader's analysis", "report": ["The program critic2 divided VASP's r²SCAN+rVV10 density of our DFT code's structure among the atoms by Bader's method.", "Bader charges, in e, as each element's mean: Ca +1.34, Zr +0.57 and Sb −1.91."]}], "notes_on_the_results": {"notes": ["The remaining notes are on the crystal's structure and ground state.", "Another structure of this formula, one from OQMD in space group P4/nmm, lies 51 meV per atom below the crystal."]}, "run_times": {"this_property": ["Our DFT code, r²SCAN+rVV10 single point with Bader charges (6 atoms, 512 k-points, spin-polarised): 79 s on 4 vCPUs (Intel Xeon)."]}}